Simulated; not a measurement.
{"formula": "AgBeAsO4", "space_group": "I-4", "property": "band gap", "method": {"name": "HSE06, without phonons or spin–orbit coupling, but for the values that name the coupling", "program": "dft", "known_error": "In our tests on 80 compounds of Cu or Ag, HSE06 missed the measured gap by 0.35 eV on average, and was usually too narrow."}, "notes": ["HSE06's band edges were sought on its k-mesh, at points where the ground state's bands lie at or near their edges, and where its own levels pointed to a narrower gap. So a place that symmetry doesn't fix is usually taken from those bands, and is only rough.", "Coordinates of k are in the reciprocal axes of the conventional cell."], "caution": "The crystal's structure or ground state is in some doubt; see the notes after the results.", "values": {"band_gap_eV": 3.57, "gap_type": "indirect", "valence_top_at": "near k = (0.09, 0.6, 0.02)", "conduction_bottom_at": "Γ", "least_direct_gap_eV": 4.18, "least_direct_gap_at": "Γ", "band_gap_with_spin_orbit_eV": 3.49}, "structure": {"cell": {"a": 4.922, "c": 7.247}, "sites": [["Ag", "2a", 0, 0, 0], ["Be", "2c", 0, 0.5, 0.25], ["As", "2b", 0, 0, 0.5], ["O", "8g", 0.1312, 0.2517, 0.3694]], "relaxed_in": "r²SCAN", "starting_structure": "a calculated one from the Alexandria database"}, "ground_state": {"method": "r²SCAN", "program": "dft", "energy_above_hull_meV_per_atom": 11, "band_gap_eV": 2.24, "magnetic_order": "none"}, "notes_on_the_results": {"notes": ["The gap with spin–orbit coupling is HSE06's, less the 0.08 eV that the coupling takes from the gap in r²SCAN on this structure.", "The remaining notes are on the crystal's structure and ground state.", "The crystal lies 11 meV per atom above another structure of this formula, one built by analogy with a form of TlBeAsO₄, in space group Pna2_1."]}, "run_times": {"this_property": ["HSE06 single point with band energies (7 atoms, 5×5×5 k-mesh, bands at 5 k-points): 12 s on 16 vCPUs (AMD EPYC).", "r²SCAN+SOC single point with band energies (7 atoms, 5×5×5 k-mesh, with a search for the band edges over many further k-points): 9 s on 16 vCPUs (AMD EPYC).", "Together these used 5.6 vCPU-minutes.", "Of these, the runs added for a study of the band edges with spin–orbit coupling (methods run: r²SCAN+SOC) used 2.4 vCPU-minutes.", "A calculation may also rest on runs that weren't added for it."]}}